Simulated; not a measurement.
{"material": "Pb(111) on C(110) (diamond structure)", "family": "metal films on covalent crystals", "design": {"metal": "Pb(111)", "substrate": "diamond(110)"}, "interface": "Pb(111) on C(110) (diamond structure)", "metal_structure": "fcc", "model": "A clean film on a clean face, at 0 K. It is strained to a common cell with at least six of its atoms to a layer, and never to a smaller one or a multiple of that, even where the two lattices match, so it usually meets the face at many different sites. The work of adhesion is the work to part them, or twice the metal's surface energy if that is less. The contact angle follows from it by the Young–Dupré equation.", "method": "r²SCAN+rVV10 with PAW at 450 eV, in the DFT code. The learned potential PET-MAD searched for the face's reconstruction and the film's placing, and DFT relaxed the lowest that it found, with the ceramic's lower half held and the film's outer layers rigid. There is no dipole correction. Each material's crystal and surface energy, and an insulator's band edges, were calculated once beforehand, and aren't among this design's timed runs.", "check_against_measurements": {"summary": "This method failed its check. The work of adhesion was compared with published wetting, mostly read at second hand. Nearly all is of liquid drops, whose works were divided by 0.78, the median ratio of the liquids' measured tensions to the calculated surface energies. On 27 pairs, changes were 0.65 J/m² off, where 0.45 was allowed and predicting none gives 0.61, and the values were 0.7 J/m² too high on average, perhaps because the measured faces were oxidised. Changes of metal on one crystal were 0.44 off, against 0.70, and changes of crystal 0.92, against 0.36. The angle was not scored, and the height and the barrier are unchecked. Only six of the listed crystals were compared, and no film of Sb, Bi or a compound.", "properties": {}}, "caution": "Some of these results are doubtful; see the notes after them.", "work_of_adhesion_J_per_m2": 0.93, "work_to_part_J_per_m2": 2.03, "work_to_part_before_sides_relax_J_per_m2": 3.42, "work_to_part_by_PET_MAD_J_per_m2": 1.92, "given_back_as_sides_relax_J_per_m2": {"film": 0.62, "ceramic": 0.77}, "contact_angle_degrees": 0, "metal_surface_energy_J_per_m2": 0.47, "ceramic_surface_energy_mean_of_both_faces_J_per_m2": 5.98, "first_layer_above_highest_ceramic_atom_angstrom": 2.07, "first_layer_to_nearest_ceramic_atom": {"Pb–C": {"least_angstrom": 2.34, "mean_angstrom": 2.58, "film_atoms": 10, "film_atoms_near_the_least": 9, "near_means_within_angstrom": 0.35}}, "in_the_top_angstrom_of_a_cell_of_the_bare_face": "4 C", "area_angstrom2": 107.4, "film_principal_strains": [0.0157, -0.0048], "angle_as_laid_between_film_shortest_in_plane_bond_and_face_shortest_repeat_degrees": 25.2, "k_mesh": [4, 2, 1], "electron_barrier_with_HSE06_edges_eV": 4.0, "ceramic_HSE06_gap_on_its_mesh_eV": 5.34, "barrier_range_over_the_middle_atoms_eV": 0.21, "barrier_definition": "The bulk's HSE06 conduction edge, lined up on the electrostatic potential at the slab's middle atoms, less the slab's r²SCAN+rVV10 Fermi level. The range is the span of those atoms' line-ups. That span is between single sites of a thin, relaxed slab, and isn't the mean's error. In 173 test designs the innermost atoms alone moved the mean by at most about 0.25 eV.", "bulk_HSE06_and_r2SCAN_edges_seconds_on_16_CPUs": 7, "structure_relaxed_by_PET_MAD": {"cell_angstrom": [[5.032, 3.558, 0.0], [-10.064, 14.232, 0.0], [0.0, 0.0, 29.452]], "elements": ["C", "C", "C", "C", "C", "C", "C", "C", "C", "C", "C", "C", "C", "C", "C", "C", "C", "C", "C", "C", "C", "C", "C", "C", "C", "C", "C", "C", "C", "C", "C", "C", "C", "C", "C", "C", "C", "C", "C", "C", "C", "C", "C", "C", "C", "C", "C", "C", "C", "C", "C", "C", "C", "C", "C", "C", "C", "C", "C", "C", "C", "C", "C", "C", "C", "C", "C", "C", "C", "C", "C", "C", "C", "C", "C", "C", "C", "C", "C", "C", "C", "C", "C", "C", "C", "C", "C", "C", "C", "C", "C", "C", "C", "C", "C", "C", "C", "C", "C", "C", "C", "C", "C", "C", "C", "C", "C", "C", "C", "C", "C", "C", "C", "C", "C", "C", "C", "C", "C", "C", "C", "C", "C", "C", "C", "C", "C", "C", "C", "C", "C", "C", "C", "C", "C", "C", "C", "C", "C", "C", "C", "C", "C", "C", "C", "C", "C", "C", "C", "C", "C", "C", "C", "C", "C", "C", "C", "C", "C", "C", "C", "C", "C", "C", "C", "C", "C", "C", "Pb", "Pb", "Pb", "Pb", "Pb", "Pb", "Pb", "Pb", "Pb", "Pb", "Pb", "Pb", "Pb", "Pb", "Pb", "Pb", "Pb", "Pb", "Pb", "Pb", "Pb", "Pb", "Pb", "Pb", "Pb", "Pb", "Pb", "Pb", "Pb", "Pb", "Pb", "Pb", "Pb", "Pb", "Pb", "Pb", "Pb", "Pb", "Pb", "Pb"], "positions_angstrom": [[-1.258, 9.891, 5.503], [-6.29, 9.891, 5.503], [-6.29, 13.449, 5.503], [3.774, 2.775, 5.503], [-1.258, 2.775, 5.503], [-1.258, 6.333, 5.503], [-3.774, 9.891, 5.503], [-3.774, 13.449, 5.503], [-8.805, 13.449, 5.503], [1.258, 2.775, 5.503], [1.258, 6.333, 5.503], [-3.774, 6.333, 5.503], [-2.516, 7.011, 5.5], [-2.516, 10.569, 5.5], [-2.516, 14.127, 5.5], [-7.547, 14.127, 5.5], [2.516, 3.453, 5.5], [2.516, 7.011, 5.5], [0.0, 10.569, 5.5], [-5.032, 10.569, 5.5], [-5.032, 14.127, 5.5], [-5.032, 17.685, 5.5], [0.0, 3.453, 5.5], [0.0, 7.011, 5.5], [-5.032, 8.039, 6.558], [-5.032, 11.598, 6.558], [-5.032, 15.156, 6.558], [0.0, 0.923, 6.558], [0.0, 4.481, 6.558], [0.0, 8.039, 6.558], [-2.516, 8.039, 6.558], [-2.516, 11.598, 6.558], [-7.548, 11.598, 6.558], [-7.548, 15.156, 6.558], [2.516, 4.481, 6.558], [-2.516, 4.481, 6.558], [-1.258, 8.861, 6.558], [-1.258, 12.419, 6.558], [-6.29, 12.419, 6.558], [-6.29, 15.977, 6.558], [3.774, 5.303, 6.558], [-1.258, 5.303, 6.558], [-3.774, 8.861, 6.558], [-3.774, 12.419, 6.558], [-3.774, 15.977, 6.558], [1.258, 1.745, 6.558], [1.258, 5.303, 6.558], [1.258, 8.861, 6.558], [-1.258, 9.788, 7.852], [-6.29, 9.788, 7.852], [-6.29, 13.346, 7.852], [3.774, 2.672, 7.852], [-1.258, 2.672, 7.852], [-1.258, 6.23, 7.852], [-3.774, 9.788, 7.852], [-3.774, 13.346, 7.852], [-8.806, 13.346, 7.852], [1.258, 2.672, 7.852], [1.258, 6.23, 7.852], [-3.774, 6.23, 7.852], [-2.516, 7.113, 7.852], [-2.516, 10.671, 7.852], [-2.516, 14.229, 7.852], [-7.548, 14.229, 7.852], [2.516, 3.555, 7.852], [2.516, 7.113, 7.852], [0.0, 10.671, 7.852], [-5.032, 10.671, 7.852], [-5.032, 14.229, 7.852], [-5.032, 17.787, 7.852], [0.0, 3.555, 7.852], [0.0, 7.113, 7.852], [-5.032, 8.006, 9.108], [-5.032, 11.564, 9.108], [-5.032, 15.122, 9.108], [-0.0, 0.89, 9.108], [-0.0, 4.448, 9.108], [0.0, 8.006, 9.108], [-2.516, 8.006, 9.108], [-2.516, 11.564, 9.108], [-7.548, 11.564, 9.108], [-7.548, 15.122, 9.108], [2.516, 4.448, 9.108], [-2.516, 4.448, 9.108], [-3.774, 8.895, 9.108], [-3.774, 12.453, 9.108], [-8.806, 12.453, 9.108], [1.258, 1.779, 9.108], [1.258, 5.337, 9.108], [-3.774, 5.337, 9.108], [-1.258, 8.895, 9.108], [-6.29, 8.895, 9.108], [-6.29, 12.453, 9.108], [-6.29, 16.011, 9.108], [-1.258, 1.779, 9.108], [-1.258, 5.337, 9.108], [-1.258, 9.789, 10.369], [-6.29, 9.782, 10.37], [-6.29, 13.346, 10.368], [3.774, 2.668, 10.37], [-1.258, 2.673, 10.369], [-1.258, 6.225, 10.37], [-3.778, 9.785, 10.372], [-3.771, 13.342, 10.372], [-8.81, 13.343, 10.369], [1.262, 2.67, 10.371], [1.254, 6.228, 10.371], [-3.77, 6.228, 10.372], [-2.514, 7.119, 10.371], [-2.52, 10.671, 10.37], [-2.514, 14.232, 10.37], [-7.551, 14.229, 10.368], [2.518, 3.561, 10.37], [2.513, 7.114, 10.37], [0.003, 10.671, 10.37], [-5.034, 10.675, 10.37], [-5.029, 14.228, 10.369], [-5.034, 17.793, 10.37], [0.003, 3.555, 10.37], [-0.002, 7.119, 10.371], [-5.026, 8.001, 11.64], [-5.038, 11.591, 11.638], [-5.028, 15.116, 11.638], [-0.004, 0.921, 11.638], [0.005, 4.442, 11.638], [-0.004, 8.037, 11.64], [-2.511, 8.034, 11.641], [-2.523, 11.56, 11.639], [-7.544, 11.591, 11.639], [-7.553, 15.12, 11.635], [2.521, 4.476, 11.639], [-2.521, 4.445, 11.64], [-3.781, 8.884, 11.643], [-3.769, 12.442, 11.641], [-3.781, 15.998, 11.637], [1.264, 1.771, 11.639], [1.252, 5.326, 11.639], [1.266, 8.888, 11.644], [-1.259, 8.906, 11.637], [-1.258, 12.413, 11.638], [-6.29, 12.46, 11.636], [-6.289, 15.973, 11.637], [3.774, 5.348, 11.638], [-1.257, 5.298, 11.638], [-1.26, 9.839, 12.873], [-6.291, 9.822, 12.799], [-6.29, 13.39, 12.875], [3.777, 2.715, 12.792], [-1.258, 2.715, 12.881], [-1.255, 6.268, 12.795], [-3.8, 9.831, 12.863], [-3.751, 13.385, 12.865], [-8.83, 13.39, 12.845], [1.284, 2.714, 12.86], [1.235, 6.274, 12.852], [-3.748, 6.269, 12.871], [-2.492, 7.078, 12.838], [-2.534, 10.63, 12.881], [-2.497, 14.182, 12.823], [-7.564, 14.177, 12.864], [2.538, 3.518, 12.833], [2.501, 7.068, 12.88], [0.016, 10.63, 12.883], [-5.054, 10.633, 12.831], [-5.018, 14.183, 12.875], [-5.05, 17.75, 12.825], [0.016, 3.511, 12.882], [-0.02, 7.074, 12.827], [-2.874, 19.187, 14.703], [-4.636, 15.665, 14.726], [-4.677, 22.795, 14.712], [-6.3, 18.958, 14.719], [-6.29, 26.105, 14.682], [-7.941, 22.749, 14.736], [-7.932, 29.875, 14.75], [-9.68, 26.32, 14.74], [-10.397, 31.473, 17.255], [-11.31, 29.62, 14.696], [-6.486, 16.402, 18.5], [-3.613, 17.432, 17.604], [-7.125, 19.876, 18.14], [-4.194, 20.802, 17.239], [-8.7, 22.932, 18.025], [-5.422, 23.546, 18.367], [-10.534, 25.77, 18.083], [-7.111, 26.229, 17.881], [-12.343, 28.653, 18.242], [-8.924, 28.882, 18.282], [-3.069, 18.571, 21.092], [-4.579, 15.369, 21.092], [-5.082, 21.418, 21.092], [-6.592, 18.215, 21.092], [-7.095, 24.264, 21.092], [-8.604, 21.062, 21.092], [-9.108, 27.11, 21.092], [-10.617, 23.908, 21.092], [-11.12, 29.957, 21.092], [-12.63, 26.755, 21.092], [-1.392, 19.757, 23.952], [-2.902, 16.555, 23.952], [-3.405, 22.604, 23.952], [-4.914, 19.401, 23.952], [-5.418, 25.45, 23.952], [-6.927, 22.248, 23.952], [-7.43, 28.296, 23.952], [-8.94, 25.094, 23.952], [-9.443, 31.143, 23.952], [-10.952, 27.941, 23.952]]}, "structure_relaxed_by_DFT": {"cell_angstrom": [[5.032, 3.558, 0.0], [-10.064, 14.232, 0.0], [0.0, 0.0, 29.452]], "elements": ["C", "C", "C", "C", "C", "C", "C", "C", "C", "C", "C", "C", "C", "C", "C", "C", "C", "C", "C", "C", "C", "C", "C", "C", "C", "C", "C", "C", "C", "C", "C", "C", "C", "C", "C", "C", "C", "C", "C", "C", "C", "C", "C", "C", "C", "C", "C", "C", "C", "C", "C", "C", "C", "C", "C", "C", "C", "C", "C", "C", "C", "C", "C", "C", "C", "C", "C", "C", "C", "C", "C", "C", "C", "C", "C", "C", "C", "C", "C", "C", "C", "C", "C", "C", "C", "C", "C", "C", "C", "C", "C", "C", "C", "C", "C", "C", "C", "C", "C", "C", "C", "C", "C", "C", "C", "C", "C", "C", "C", "C", "C", "C", "C", "C", "C", "C", "C", "C", "C", "C", "C", "C", "C", "C", "C", "C", "C", "C", "C", "C", "C", "C", "C", "C", "C", "C", "C", "C", "C", "C", "C", "C", "C", "C", "C", "C", "C", "C", "C", "C", "C", "C", "C", "C", "C", "C", "C", "C", "C", "C", "C", "C", "C", "C", "C", "C", "C", "C", "Pb", "Pb", "Pb", "Pb", "Pb", "Pb", "Pb", "Pb", "Pb", "Pb", "Pb", "Pb", "Pb", "Pb", "Pb", "Pb", "Pb", "Pb", "Pb", "Pb", "Pb", "Pb", "Pb", "Pb", "Pb", "Pb", "Pb", "Pb", "Pb", "Pb", "Pb", "Pb", "Pb", "Pb", "Pb", "Pb", "Pb", "Pb", "Pb", "Pb"], "positions_angstrom": [[-1.258, 9.891, 5.503], [-6.29, 9.891, 5.503], [-6.29, 13.449, 5.503], [3.774, 2.775, 5.503], [-1.258, 2.775, 5.503], [-1.258, 6.333, 5.503], [-3.774, 9.891, 5.503], [-3.774, 13.449, 5.503], [-8.805, 13.449, 5.503], [1.258, 2.775, 5.503], [1.258, 6.333, 5.503], [-3.774, 6.333, 5.503], [-2.516, 7.011, 5.5], [-2.516, 10.569, 5.5], [-2.516, 14.127, 5.5], [-7.547, 14.127, 5.5], [2.516, 3.453, 5.5], [2.516, 7.011, 5.5], [0.0, 10.569, 5.5], [-5.032, 10.569, 5.5], [-5.032, 14.127, 5.5], [-5.032, 17.685, 5.5], [0.0, 3.453, 5.5], [0.0, 7.011, 5.5], [-5.032, 8.039, 6.558], [-5.032, 11.598, 6.558], [-5.032, 15.156, 6.558], [0.0, 0.923, 6.558], [0.0, 4.481, 6.558], [0.0, 8.039, 6.558], [-2.516, 8.039, 6.558], [-2.516, 11.598, 6.558], [-7.548, 11.598, 6.558], [-7.548, 15.156, 6.558], [2.516, 4.481, 6.558], [-2.516, 4.481, 6.558], [-1.258, 8.861, 6.558], [-1.258, 12.419, 6.558], [-6.29, 12.419, 6.558], [-6.29, 15.977, 6.558], [3.774, 5.303, 6.558], [-1.258, 5.303, 6.558], [-3.774, 8.861, 6.558], [-3.774, 12.419, 6.558], [-3.774, 15.977, 6.558], [1.258, 1.745, 6.558], [1.258, 5.303, 6.558], [1.258, 8.861, 6.558], [-1.258, 9.788, 7.852], [-6.29, 9.788, 7.852], [-6.29, 13.346, 7.852], [3.774, 2.672, 7.852], [-1.258, 2.672, 7.852], [-1.258, 6.23, 7.852], [-3.774, 9.788, 7.852], [-3.774, 13.346, 7.852], [-8.806, 13.346, 7.852], [1.258, 2.672, 7.852], [1.258, 6.23, 7.852], [-3.774, 6.23, 7.852], [-2.516, 7.113, 7.852], [-2.516, 10.671, 7.852], [-2.516, 14.229, 7.852], [-7.548, 14.229, 7.852], [2.516, 3.555, 7.852], [2.516, 7.113, 7.852], [0.0, 10.671, 7.852], [-5.032, 10.671, 7.852], [-5.032, 14.229, 7.852], [-5.032, 17.787, 7.852], [0.0, 3.555, 7.852], [0.0, 7.113, 7.852], [-5.032, 8.006, 9.108], [-5.032, 11.564, 9.108], [-5.032, 15.122, 9.108], [0.0, 0.89, 9.108], [0.0, 4.448, 9.108], [0.0, 8.006, 9.108], [-2.516, 8.006, 9.108], [-2.516, 11.564, 9.108], [-7.548, 11.564, 9.108], [-7.548, 15.122, 9.108], [2.516, 4.448, 9.108], [-2.516, 4.448, 9.108], [-3.774, 8.895, 9.108], [-3.774, 12.453, 9.108], [-8.806, 12.453, 9.108], [1.258, 1.779, 9.108], [1.258, 5.337, 9.108], [-3.774, 5.337, 9.108], [-1.258, 8.895, 9.108], [-6.29, 8.895, 9.108], [-6.29, 12.453, 9.108], [-6.29, 16.011, 9.108], [-1.258, 1.779, 9.108], [-1.258, 5.337, 9.108], [-1.258, 9.792, 10.366], [-6.291, 9.784, 10.369], [-6.291, 13.349, 10.366], [3.774, 2.671, 10.369], [-1.259, 2.675, 10.366], [-1.258, 6.228, 10.369], [-3.777, 9.787, 10.37], [-3.773, 13.345, 10.37], [-8.809, 13.346, 10.368], [1.26, 2.672, 10.369], [1.255, 6.23, 10.369], [-3.772, 6.231, 10.371], [-2.515, 7.116, 10.371], [-2.519, 10.669, 10.368], [-2.516, 14.229, 10.369], [-7.551, 14.227, 10.367], [2.517, 3.558, 10.37], [2.512, 7.111, 10.369], [0.002, 10.669, 10.369], [-5.034, 10.672, 10.369], [-5.031, 14.226, 10.367], [-5.034, 17.79, 10.37], [0.002, 3.552, 10.368], [-0.002, 7.115, 10.37], [-5.029, 8.001, 11.638], [-5.038, 11.589, 11.632], [-5.03, 15.117, 11.636], [-0.005, 0.921, 11.635], [0.004, 4.44, 11.634], [-0.004, 8.038, 11.636], [-2.512, 8.033, 11.635], [-2.524, 11.559, 11.634], [-7.545, 11.59, 11.634], [-7.554, 15.117, 11.634], [2.52, 4.478, 11.633], [-2.523, 4.443, 11.637], [-3.781, 8.885, 11.642], [-3.771, 12.44, 11.635], [-3.781, 16.0, 11.636], [1.263, 1.773, 11.639], [1.251, 5.326, 11.636], [1.264, 8.89, 11.641], [-1.26, 8.907, 11.632], [-1.26, 12.414, 11.633], [-6.291, 12.459, 11.63], [-6.29, 15.973, 11.635], [3.772, 5.348, 11.632], [-1.258, 5.297, 11.634], [-1.263, 9.844, 12.868], [-6.295, 9.82, 12.803], [-6.291, 13.389, 12.87], [3.773, 2.721, 12.789], [-1.26, 2.717, 12.874], [-1.256, 6.265, 12.792], [-3.799, 9.837, 12.854], [-3.756, 13.384, 12.854], [-8.83, 13.391, 12.842], [1.281, 2.722, 12.852], [1.234, 6.273, 12.846], [-3.753, 6.275, 12.864], [-2.494, 7.078, 12.832], [-2.534, 10.63, 12.873], [-2.505, 14.182, 12.807], [-7.562, 14.172, 12.86], [2.536, 3.522, 12.821], [2.501, 7.063, 12.871], [0.011, 10.626, 12.876], [-5.055, 10.636, 12.821], [-5.021, 14.176, 12.862], [-5.05, 17.752, 12.822], [0.011, 3.507, 12.874], [-0.02, 7.072, 12.815], [-2.872, 19.208, 14.666], [-4.617, 15.654, 14.7], [-4.739, 22.803, 14.684], [-6.324, 18.964, 14.676], [-6.351, 26.089, 14.625], [-8.005, 22.738, 14.698], [-7.949, 29.887, 14.716], [-9.739, 26.348, 14.708], [-10.406, 31.418, 17.292], [-11.323, 29.619, 14.662], [-6.388, 16.417, 18.427], [-3.548, 17.504, 17.515], [-7.126, 19.796, 18.15], [-4.178, 20.807, 17.28], [-8.698, 22.899, 18.028], [-5.426, 23.555, 18.359], [-10.519, 25.757, 18.02], [-7.064, 26.237, 17.714], [-12.352, 28.674, 18.227], [-8.898, 28.855, 18.33], [-3.04, 18.57, 21.031], [-4.55, 15.368, 21.031], [-5.053, 21.417, 21.031], [-6.562, 18.215, 21.031], [-7.065, 24.263, 21.031], [-8.575, 21.061, 21.031], [-9.078, 27.11, 21.031], [-10.588, 23.908, 21.031], [-11.091, 29.956, 21.031], [-12.6, 26.754, 21.031], [-1.363, 19.756, 23.891], [-2.872, 16.554, 23.891], [-3.375, 22.603, 23.891], [-4.885, 19.401, 23.891], [-5.388, 25.449, 23.891], [-6.898, 22.247, 23.891], [-7.401, 28.296, 23.891], [-8.91, 25.094, 23.891], [-9.414, 31.142, 23.891], [-10.923, 27.94, 23.891]]}, "work_of_adhesion_is_capped": "The calculated work to part is larger than the metal's own work of cohesion, so the work of adhesion is the latter. The work to part is the interface's, and a margin of under about 0.1 J/m² doesn't settle which would break first.", "notes_on_the_results": {"warnings": ["The first layer's atoms have moved sideways against one another by 0.9 Å in rms, so that layer has turned or rearranged under the rest of the film, and the results are for that structure. In PET-MAD this placing takes 1.92 J/m² to part, against a median of 1.91 for all 16.", "In every placing that PET-MAD tried, some atom left its layer, so this interface is not abrupt."]}, "run_times": ["search of a film's placings with PET-MAD (208 atoms): 281 s on 16 vCPUs (Intel Xeon).", "r²SCAN+rVV10 relaxation of a slab, 6 runs (40 to 208 atoms): 99 to 829 s each on 16 vCPUs (AMD EPYC, Intel Xeon).", "r²SCAN+rVV10 levels of a slab (208 atoms): 145 s on 16 vCPUs (Intel Xeon)."]}